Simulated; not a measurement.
{"property": "core-level binding energies and their shifts (XPS)", "surface": "α-quartz SiO₂(0001) with 9.7 geminal silanols per nm²", "species": "AlEt3 (triethylaluminium), adsorbed whole. Its Al is bonded to 1 O of the surface.", "structure_from": "r²SCAN+rVV10 in our DFT code relaxed it, after a search with a learned potential. It's the lowest structure found in which the adsorbate stays whole, and its reactions, which may lead lower, weren't searched for. In that functional it lies at -1.23 eV from the clean slab and the free adsorbate.", "series": ["Core levels after adsorption of compounds of Al on α-quartz SiO₂(0001) with 9.7 geminal silanols per nm², changing the ligands", "Core levels after adsorption of AlEt3 on hydroxylated SiO₂, changing its form and face"], "slab": "The slab was cut from the bulk crystal, with five planes of Si. Its lowest layers are held at the bulk's places, and their cut bonds are capped with OH. Its top was annealed with the learned potential PET-MAD-S 1.6, and r²SCAN+rVV10 then chose among several forms. Here its cell has 35 Si, 84 O, 43 H, Al and 6 C in all, on 1.44 nm², which makes 0.70 of the added species per nm².", "definition": "A binding energy is the energy that takes one electron out of that atom's core shell, with the other electrons relaxed and the nuclei held, as in the main line of an X-ray photoelectron spectrum (XPS). It counts from the clean face's vacuum level, with the substrate's own lines held where they are on the clean face, as spectra are aligned in practice. A measured spectrum counts from the sample's Fermi level, and so lies several eV lower, so it's the distances between the lines here, the substrate's included, that compare with one. A shift is this line less the other, so that a positive one is a higher binding energy. Its initial-state part is the change in the depth of the shell's Kohn–Sham level without a hole, and its final-state part is the rest, which is negative where the hole is better screened. Satellites, multiplets and vibrations are left out.", "method": "Plane-wave PAW DFT in VASP 6.6.1, in r²SCAN, HSE06 and PBEsol, all on that one structure, with a cutoff of 450 eV, real-space projectors, Gaussian smearing of 0.05 eV, the Γ point, and the Coulomb kernel cut off across the vacuum. The PAW files are Si_GW, O, H, Al_GW and C. Each energy is the difference of two self-consistent total energies, with and without the hole (ΔSCF). The hole is spherical and has no spin, and the rest of the core is frozen. The runs have no spin. The electron leaves the slab. Our own classical correction turns the thin slab, with a hole in every cell, into a thick solid with one hole. It treats the hole as a charge in a layered dielectric (after Komsa and Pasquarello, Phys. Rev. Lett. 110, 095505, 2013), whose permittivity is the slab's own answer to a field in r²SCAN. With a hole the bands' fillings are held, with few or no empty bands, so VASP's warnings of too few bands and of their order are expected. The energy is minimised until a step gains under 3 meV, or for at most 16 steps (twice, if those still gain over 30), in PBEsol from the ground state's orbitals, and then in each other functional from the last one's. That aims at the state which grows out of the ground state, though where the hole pulls an empty level down, electrons can drift into it. Charges are Bader's, from critic2, and count the hole's own. They're only a rough guide to a shift, since a hole makes its atom's basin swell, and the border between two atoms of one element moves easily. So a species' gain of Bader electrons overstates what the hole draws from the slab, most of all where its atom is bonded to the surface. A bond here is a distance within about 0.4 Å of the sum of two covalent radii.", "scale": "The calculation gives only differences, so each functional is made to match one measured line of each element, which no shift depends on: Al 2p3/2 at 72.7 eV from the Fermi level in aluminium (as given by Preobrajenski et al., 2021), with HSE06 made to match r²SCAN on AlCl3 gas instead; C 1s at 290.84 eV in CH4 gas (as given by Wang and Chong, 2025); O 1s at 539.9 eV in H2O gas (as given by Ozaki et al., 2016); Si 2p3/2 at 107.1 eV in SiH4 gas (our estimate from the 107.3 eV that Ozaki et al., 2016 give for Si 2p, which we take for the doublet's centre). ", "known_errors": "Our lab check was on OH, water and small molecules on oxides, half of them on TiO₂. r²SCAN missed 14 measured shifts between two lines of one element in one sample by 0.30 eV on average, or 11% of their mean size (HSE06 by 0.31 eV and PBEsol by 0.29 eV), and by 1.1 at most, and had the right sign in 14 of the 14 of 0.2 eV or more. It missed 4 distances between lines of unlike elements by 0.34 eV on average, or 0.16% (HSE06 by 0.26 eV and PBEsol by 0.53 eV), and by 0.5 at most. That met our own marks. It had no case like this one, with such a species on this sort of substrate, so these values' errors may be larger. The scale of Al is set in a metallic crystal, and carries over to other materials less well. On such scales r²SCAN's binding energies of gases were off from measurements by -0.1 to +0.1 eV for Sn, -1.2 to -0.3 eV for Ti, -1.1 to -0.3 eV for Cr, +0.3 to +0.4 eV for Fe and +0.2 to +0.9 eV for Co (at most 0.3%), and no other element was tested. A distance between such a line and another element's has that error too, and shifts between like compounds should be surer. On the molecules by which we chose the PAW files, r²SCAN's shifts differed on average from those of all-electron PySCF, whose whole core relaxes, by 0.15 eV for Al (6%; 6 molecules; 0.09 eV in the final-state part alone), 0.05 eV for C (1%; 10 molecules; 0.03 eV in the final-state part alone), 0.03 eV for O (2%; 8 molecules; 0.05 eV in the final-state part alone) and 0.18 eV for Si (7%; 6 molecules; 0.11 eV in the final-state part alone). In tests on a few insulators and semiconductors, a line moved by 0.03 eV on average and 0.16 at most with the holes twice as far apart, at the same coverage (21 holes, in PBEsol); by 0.03 eV on average and 0.10 at most with a thicker slab (9 holes, in PBEsol); by 0.01 eV on average and 0.08 at most with a finer k-mesh (15 holes, in PBEsol); by 0.03 eV on average and 0.13 at most with a cutoff of 600 eV and exact projectors (9 holes, in r²SCAN). Between our thin slabs of one compound, the distance of the substrate's own lines from each other varies by up to about 0.4 eV (0.7 in SrTiO₃). No shift of a surface species from a free molecule was checked against measurements, and such a one also has the error of the face's vacuum level. The lines are for this coverage, and include the field of the species in the other cells. In three PBEsol tests outside metals, a quarter of the coverage moved a line by 0.14 to 0.37 eV, or 14 to 27% of the species' change to the vacuum level. A line also depends on its structure: bonds 0.02 Å shorter moved one molecule's Hf 4f by 0.22 eV.", "substrate": {"about": "Its own lines are of a hole on one atom near the clean slab's middle, which is only 5 Å under its outermost atoms, moved by their initial-state shifts to the mean of that element's atoms there.", "binding_energy_eV": {"Si 2p3/2": {"r²SCAN": 108.69, "HSE06": 108.74, "PBEsol": 108.44}, "O 1s": {"r²SCAN": 538.0, "HSE06": 537.98, "PBEsol": 537.98}}, "electronic_permittivity_in_the_slab's_middle_in_r²SCAN": 2.4, "change_of_the_vacuum_level_from_the_clean_face's_in_r²SCAN_eV": 0.21}, "lines": [{"line": "Al 2p3/2", "atom": "Al1", "which_is": "Al in AlEt3, bonded to 3 C, and to O of the surface", "atoms_like_it_with_itself": 1, "bond_lengths_ang": {"C": [1.98, 1.99, 2.0], "surface O": [1.98]}, "height_over_the_clean_face's_outermost_heavy_atom_ang": 2.0, "binding_energy_eV": {"r²SCAN": 77.67, "HSE06": 77.62, "PBEsol": 77.58}, "shifts": [{"from": "free AlEt3's Al bonded to 3 C", "eV": {"r²SCAN": -1.23, "HSE06": -1.26, "PBEsol": -1.29}, "initial-state_part_in_r²SCAN_eV": -0.42, "final-state_part_in_r²SCAN_eV": -0.81}], "in_r²SCAN": {"bader_charge_without_and_with_the_hole_e": [2.3, 2.35], "species'_gain_of_bader_electrons_with_the_hole": 0.12, "correction_for_the_hole's_images_already_included_eV": 2.62}}, {"line": "C 1s", "atom": "C2", "which_is": "C in AlEt3, bonded to 2 H, C and Al", "atoms_like_it_with_itself": 3, "bond_lengths_ang": {"H": [1.1, 1.1], "C": [1.54], "Al": [1.99]}, "height_over_the_clean_face's_outermost_heavy_atom_ang": 2.0, "binding_energy_eV": {"r²SCAN": 288.37, "HSE06": 288.41, "PBEsol": 288.47}, "shifts": [{"from": "free AlEt3's C bonded to 2 H, C and Al", "eV": {"r²SCAN": -0.99, "HSE06": -0.99, "PBEsol": -1.01}, "initial-state_part_in_r²SCAN_eV": -0.25, "final-state_part_in_r²SCAN_eV": -0.74}], "in_r²SCAN": {"bader_charge_without_and_with_the_hole_e": [-0.59, -1.31], "species'_gain_of_bader_electrons_with_the_hole": 0.07, "range_of_the_like_atoms'_initial-state_shifts_from_this_one_eV": [-0.21, 0.23], "correction_for_the_hole's_images_already_included_eV": 2.62}}, {"line": "C 1s", "atom": "C3", "which_is": "C in AlEt3, bonded to 3 H and C", "atoms_like_it_with_itself": 3, "bond_lengths_ang": {"H": [1.09, 1.09, 1.1], "C": [1.53]}, "height_over_the_clean_face's_outermost_heavy_atom_ang": 2.2, "binding_energy_eV": {"r²SCAN": 289.46, "HSE06": 289.47, "PBEsol": 289.45}, "shifts": [{"from": "free AlEt3's C bonded to 3 H and C", "eV": {"r²SCAN": -0.88, "HSE06": -0.88, "PBEsol": -0.92}, "initial-state_part_in_r²SCAN_eV": -0.1, "final-state_part_in_r²SCAN_eV": -0.78}], "in_r²SCAN": {"bader_charge_without_and_with_the_hole_e": [0.03, -1.1], "species'_gain_of_bader_electrons_with_the_hole": 0.05, "range_of_the_like_atoms'_initial-state_shifts_from_this_one_eV": [-0.06, 0.2], "correction_for_the_hole's_images_already_included_eV": 2.64}}, {"line": "O 1s", "atom": "O4", "which_is": "surface O bonded to H and Si, and to Al of the species", "atoms_like_it_with_itself": 1, "bond_lengths_ang": {"H": [0.99], "Si": [1.67], "species Al": [1.98]}, "hydrogen_bonds": ["donated to O, 1.84 Å from the H"], "height_over_the_clean_face's_outermost_heavy_atom_ang": 0.1, "binding_energy_eV": {"r²SCAN": 539.03, "HSE06": 539.0, "PBEsol": 538.91}, "shifts": [{"from": "the substrate's own line", "eV": {"r²SCAN": 1.02, "HSE06": 1.02, "PBEsol": 0.93}, "initial-state_part_in_r²SCAN_eV": 0.89, "final-state_part_in_r²SCAN_eV": 0.13}], "in_r²SCAN": {"bader_charge_without_and_with_the_hole_e": [-1.56, -0.95], "correction_for_the_hole's_images_already_included_eV": 2.45}}], "agreement_of_the_functionals": {"shifts_whose_sign_they_agree_on": 4, "shifts_whose_sign_they_disagree_on": 0, "their_mean_span": "0.05 eV, or 5% of the shifts' mean size"}, "clean_face's_top_atoms'_binding_energies_in_r²SCAN_eV": ["O bonded to H and Si, 0.3 Å deep: 538.32", "O bonded to 2 Si, 1.5 Å deep: 538.17", "O bonded to 2 Si, 2.3 Å deep: 538.12"], "structure": {"about": "In Å, with z along the outward normal. The atoms with lines are numbered, and the rest of the species and the slab's nearest atoms follow.", "cell_ang": [[12.878, 0.0, 0.0], [-6.439, 11.153, 0.0], [0.0, 0.0, 24.0]], "atoms": ["Al1 0.00 0.00 0.00", "C2 1.98 -0.07 -0.01", "C3 -0.87 -2.84 0.20", "O4 -0.38 -0.34 -1.91", "C -1.07 -1.45 0.82", "H -1.48 -3.61 0.68", "H -1.13 -2.84 -0.86", "H 0.18 -3.16 0.27", "H -0.85 -1.49 1.89", "H -2.14 -1.18 0.77", "C 2.62 0.80 1.09", "H 2.30 0.47 2.09", "H 3.71 0.77 1.08", "H 2.32 1.84 1.00", "H 2.37 0.28 -0.98", "H 2.34 -1.10 0.09", "C -2.21 2.07 -0.03", "C -0.77 1.80 0.42", "H -2.27 2.22 -1.11", "H -2.86 1.23 0.20", "H -2.65 2.96 0.44", "H -0.76 1.70 1.52", "H -0.15 2.70 0.27", "H -1.35 -0.42 -2.11", "Si 0.64 -1.03 -3.04", "H 0.05 2.22 -1.47", "H 3.41 -1.81 -1.93", "H -2.15 4.55 -1.98", "H 1.00 -3.13 -2.13", "O -2.71 1.54 -3.52", "H 4.68 0.13 -2.05", "O -0.32 -1.28 -4.32", "O 1.83 -0.05 -3.50", "H -0.28 -5.05 -1.96", "O 0.44 2.61 -2.27", "H -4.53 3.28 -2.10", "O 1.42 -2.29 -2.42", "O -1.79 -3.24 -3.52", "O -3.16 -0.62 -2.34", "O -4.88 1.49 -2.00", "H 2.45 2.95 -1.98", "O 0.67 -4.87 -1.98", "O -1.20 4.76 -1.99", "O -4.12 4.14 -2.33", "O 4.36 -1.63 -1.98", "Si -3.94 0.63 -3.03", "O -3.94 -3.22 -2.01"]}, "run_times": ["the ground state of a slab in VASP, in PBEsol and then r²SCAN and then HSE06, with its answer to a field (169 atoms): 2,811 s on 16 vCPUs (AMD EPYC).", "a core hole of a slab in VASP, in PBEsol and then r²SCAN and then HSE06, 4 runs (169 atoms): 948 to 1,363 s each on 16 vCPUs (AMD EPYC, Intel Xeon)."]}